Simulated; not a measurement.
{"formula": "ScCrAl5", "space_group": "P4/mmm", "property": "relaxed structure and formation energy", "method": {"name": "r²SCAN", "program": "dft", "known_error": "On magnetic metals in our tests, it missed measured formation enthalpies by 0.08 eV per atom and volumes by 2% on average. Its competing phases and elements may have used any of our builds. Put on one zero, their energies agreed within 0.13 meV per atom in nine of ten, but about one magnetic run in fifty ended in another state."}, "notes": ["A learned potential took the relaxation's first steps, and DFT finished it. No distortion of lower symmetry was looked for, except any that an order of spins or orbitals brings, so the crystal may be unstable against one.", "The hull is built from a list of measured and predicted phases of these elements, in the same method. Most of those were relaxed by a learned potential and then loosely by DFT, which in a few left the potential's cell as it was.", "In our tests the cohesive energies of 22 transition metals missed by 0.4 eV per atom on average, and a compound carries its elements' errors in proportion.", "The states at the Fermi level are averaged over about 0.1 eV.", "A label such as Al1 counts that element's sites, in the structure's order.", "Our list of phases has no other structure of this formula, so none was compared.", "r²SCAN puts the magnetic metals Cr, Fe and Co too low in energy beside many of their compounds, so one that has been made can seem unstable, most of all where that element is among its competing phases. In our tests, the formation energies of CoSb, Co₂P, Zr₂Co, HfCo₂, FeGe, FeSi and Cr₃Si lay about 0.1 to 0.2 eV per atom above measured ones, but those of Pt's alloys with Cr or Fe (CrPt₃, FePt, FePt₃ and Fe₃Pt) lay about as far below.", "r²SCAN can give a metal moments that are too large, or that the real one lacks, and can choose the wrong order."], "caution": "Some of these results are doubtful; see the notes after them.", "structure": {"cell": {"a": 4.289, "c": 6.613}, "sites": [["Sc", "1a", 0, 0, 0], ["Cr", "1b", 0, 0, 0.5], ["Al", "1c", 0.5, 0.5, 0], ["Al", "4i", 0, 0.5, 0.2919]], "relaxed_in": "r²SCAN", "before_relaxation": {"source": "a calculated one from the Alexandria database", "space_group": "P4/mmm", "cell": {"a": 4.22, "c": 6.799}, "sites": [["Sc", "1a", 0, 0, 0], ["Cr", "1b", 0, 0, 0.5], ["Al", "1c", 0.5, 0.5, 0], ["Al", "4i", 0, 0.5, 0.2951]]}}, "values": {"formation_energy_eV_per_atom": -0.256, "energy_above_hull_meV_per_atom": 109, "cohesive_energy_eV_per_atom": 3.89, "band_gap_eV": 0.0, "states_at_fermi_level_per_eV_per_atom": 0.37, "unenhanced_sommerfeld_coefficient_mJ_per_K2_per_mol_of_atoms": 0.88, "density_g_per_cm3": 3.16, "volume_Å3_per_atom": 17.38, "magnetic_order": "antiferromagnetic", "kind_of_order_is_decided_in_this_method": true, "net_moment_μB_per_formula_unit": 0.0, "dimensions_of_bonding": 3, "is_polar": false, "nearest_neighbours_Å": {"Cr–Al": 2.55, "Al–Al": 2.75, "Sc–Al": 2.89}, "neighbours": {"Sc": "12 Al (8 at 2.89 and 4 at 3.03 Å) and 2 Cr at 3.31 Å", "Cr": "8 Al at 2.55 Å and 2 Sc at 3.31 Å", "Al1": "8 Al at 2.89 Å and 4 Sc at 3.03 Å [cuboctahedron]", "Al2": "2 Cr at 2.55 Å, 7 Al (1 at 2.75, 2 at 2.89 and 4 at 3.03 Å) and 2 Sc at 2.89 Å"}, "lowest_mixture_of_other_formulas": [{"formula": "ScAl3", "space_group": "Pm-3m", "share_of_atoms": 0.571, "formation_energy_eV_per_atom": -0.481, "structure_is_from": "the Materials Project"}, {"formula": "CrAl3", "space_group": "I4/mmm", "share_of_atoms": 0.286, "formation_energy_eV_per_atom": -0.201, "structure_is_from": "the Materials Project"}, {"formula": "CrAl", "space_group": "Pm-3m", "share_of_atoms": 0.143, "formation_energy_eV_per_atom": -0.232, "structure_is_by_analogy": true}], "energy_above_that_mixture_meV_per_atom": 109}, "notes_on_the_results": {"notes": ["The formation energy is relative to hcp Sc (ferromagnetic in r²SCAN, unlike the real metal; the moments lower that metal by about 40 meV per Sc atom), antiferromagnetic bcc Cr and fcc Al.", "Against the structure on which the magnetic orders were first compared, the lowest one's relaxation strains the crystal by up to 2.3%."]}, "run_times": {"relaxation_and_ground_state": ["The learned potential PET-OMat, first guess at the structure, which DFT may not use (7 atoms): 11 s on 4 vCPUs (AMD EPYC).", "r²SCAN single point, 11 runs: from 9 s (7 atoms, 384 k-points, light settings) to 32 s (7 atoms, 784 k-points, spin-polarised) on 4 vCPUs (Intel Xeon), summing to 3.8 min.", "r²SCAN single point, 4 runs (spin-polarised): from 7 s (14 atoms, 192 k-points, light settings) to 30 s (28 atoms, 96 k-points, light settings) on 16 vCPUs, summing to 53 s.", "r²SCAN relaxation, 3 runs (spin-polarised): from 10 s (14 atoms, 150 k-points, 6 steps) to 14 s (14 atoms, 243 k-points, 7 steps) on 16 vCPUs, summing to 35 s.", "r²SCAN single point with band energies (14 atoms, 392 k-points, bands at 111 k-points, spin-polarised): 34 s on 16 vCPUs (Intel Xeon).", "Together these used 48 vCPU-minutes."]}}